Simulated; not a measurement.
{"formula": "Gd4Zr3O12", "space_group": "P-1", "property": "surface energy and band edges", "of": {"face": "(1 1 1)", "termination": "O, with O at 0.34 Å and O at 0.44 Å beneath it as cut"}, "method": {"name": "r²SCAN on a slab", "program": "dft", "known_error": "Magnets with a gap are untested, and on ten faces of other crystals ionisation energies were on average 0.8 eV too low in r²SCAN and 0.4 eV off in HSE06, and up to 1.7 and 1.1 too low."}, "notes": ["The slab was started in the crystal's magnetic order, and no other was tried at the face.", "The band edges are the crystal's own, and leave out the face's states in the gap.", "The moments are sizes, for each element's outermost atoms, however deep those lie. Each is within a sphere whose radius is about 0.4 of its atom's shortest bond, so a change in that bond at the face changes the value by that alone.", "The cut breaks 9.5 Gd–O (2.30 to 2.43 Å) and 4.7 Zr–O (2.10 to 2.15 Å) bonds per nm², for the two new faces together.", "The slab's atoms weren't shaken in DFT, so any distortion that orders the orbitals at the face may have been missed. In our tests with a U on six faces whose ions have a choice of orbitals, shaking lowered two surface energies, by 12 and 23%.", "The slab is bare and stoichiometric. A learned potential (PET-OMat, with Tb for Gd) chose its cut and starting positions, from which r²SCAN relaxed it, with its middle held. A reconstruction may have been missed.", "The remaining notes are on the crystal's structure and ground state.", "The gap in r²SCAN is typically 20 to 30% too narrow, by our tests.", "r²SCAN can choose the wrong magnetic order, or give one to a crystal that really has none."], "caution": "The crystal's structure or ground state is in some doubt; see the notes after the results.", "structure": {"cell": {"a": 6.37, "b": 6.435, "c": 6.637, "alpha": 99.89, "beta": 98.14, "gamma": 99.84}, "sites": [["Gd", "2i", 0.3005, 0.1345, 0.6091], ["Gd", "2i", 0.3849, 0.6997, 0.8665], ["Zr", "1a", 0, 0, 0], ["Zr", "2i", 0.1525, 0.601, 0.3321], ["O", "2i", 0.0153, 0.6805, 0.8766], ["O", "2i", 0.0785, 0.9069, 0.2991], ["O", "2i", 0.1688, 0.4316, 0.5743], ["O", "2i", 0.312, 0.0637, 0.9406], ["O", "2i", 0.4077, 0.8094, 0.5629], ["O", "2i", 0.4126, 0.5841, 0.1814]], "relaxed_in": "r²SCAN", "starting_structure": "a guess, made by putting other elements into another crystal's structure, and relaxing or resizing it with learned potentials", "slab": {"atoms": 228, "thickness_A": 18.5, "surface_cell": {"a": 9.8, "b": 17.25, "gamma": 91.2}}}, "values": {"surface_energy_J_per_m2": 0.96, "ionisation_energy_eV": 6.41, "electron_affinity_eV": 1.95, "gap_at_face_eV": 4.21, "filled_surface_states_above_valence_top_eV": 0.25, "tensile_surface_stress_averaged_over_directions_N_per_m": 3.0, "outer_atoms_move_out_from_slab_middle_A": {"O": -0.48}, "moment_within_spheres_of_topmost_atoms_μB": {"Gd": 6.85}, "their_moment_within_spheres_in_the_crystal_μB": {"Gd": 6.84}}, "ground_state": {"method": "r²SCAN", "program": "dft", "energy_above_hull_meV_per_atom": 0, "magnetic_order": "antiferromagnetic", "kind_of_order_is_decided_in_this_method": false}, "notes_on_the_results": {"notes": ["Relaxing forms new Zr–O bonds of 2.22 Å in place of severed ones.", "A calculation of the band edges in HSE06 failed.", "The remaining notes are on the crystal's structure and ground state.", "Learned potentials relaxed some other structures of this formula and put them higher, and DFT didn't calculate them, so one may still be lower.", "The magnetic order is undecided, since the lowest states are too close to rank with confidence."]}, "run_times": {"this_property": ["The learned potential PET-OMat, first guess at the structure, which DFT may not use (38 atoms): 9 s on 4 vCPUs (Intel Xeon).", "The learned potential PET-OMat, screening and relaxations of candidate slabs, 6 runs: from 8 s (at most 96 atoms) to 7.3 min (at most 200 atoms, 12 faces) on 16 vCPUs, summing to 20 min.", "r²SCAN relaxation in a fixed cell, 5 runs (spin-polarised, cell with vacuum): from 2.5 min (152 atoms, 2 k-points, 6 steps) to 7.8 min (228 atoms, 3 k-points, 5 steps) on 16 vCPUs (AMD EPYC), summing to 27 min.", "r²SCAN relaxation in a fixed cell (228 atoms, 4 k-points, spin-polarised, cell with vacuum, 6 steps): 7.2 min on 32 vCPUs (AMD EPYC).", "r²SCAN single point, 12 runs (spin-polarised): from 27 s (38 atoms, 32 k-points) to 8.2 min (228 atoms, 6 k-points, cell with vacuum) on 16 vCPUs (AMD EPYC), summing to 40 min.", "r²SCAN single point with band energies, 5 runs (spin-polarised): from 13 s (38 atoms, 12 k-points, bands at 1 k-point) to 22 min (228 atoms, 6 k-points, bands at 14 k-points, cell with vacuum) on 16 vCPUs (AMD EPYC), summing to 56 min.", "HSE06 single point with band energies (38 atoms, 12 k-points, bands at 6 k-points, spin-polarised): 74 s on 32 vCPUs (AMD EPYC).", "HSE06 single point, out of memory, 2 runs (152 atoms, 2 k-points, spin-polarised, cell with vacuum): 22 to 29 s each on 16 vCPUs (AMD EPYC).", "HSE06 single point (152 atoms, 1 k-point, spin-polarised, cell with vacuum): 3.0 h on 32 vCPUs (Intel Xeon).", "Together these used 140 vCPU-hours.", "These runs were for 3 cuts of its faces together."]}}